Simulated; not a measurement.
{"property": "formation energy and charge levels of a defect in a 2D semiconductor or insulator", "host": "monolayer WS₂ (2H)", "formula": "WS2", "defect": "Cr on a site of W", "symbol": "Cr_W", "series": ["Atoms on a site of W, in monolayer WS₂, with what is put in changing", "Monolayers with Cr on the site of a cation, with the host changing", "Cr_W in monolayer WS₂, with the biaxial strain changing"], "method": "Plane-wave PAW DFT in our DFT code, on a free-standing monolayer that repeats only in its plane, with no symmetry and no vibrations. r²SCAN+rVV10 made 68 rough relaxations in a cell of 48 sites at one k-point, from different sites, remade bonds, random moves and net spins, and from the lowest neutral shapes among 120 relaxations in the learned potential PET-MAD and in another. r²SCAN+rVV10 relaxed the lowest few at each charge in the main cell of 108 sites at Γ, and HSE06, which has no dispersion here, relaxed the lowest few of those, and each charge's shape at the next. r²SCAN+rVV10 also tried HSE06's lowest. rev-vdW-DF2 relaxed only r²SCAN+rVV10's lowest, or failing that HSE06's. Each of these three functionals has its own lattice, which is held. Forces were brought under 0.025 eV/Å. The charges from −2 to +2 were tried. The screened hybrid is a single point on HSE06's structure. It is r²SCAN with a share of exact exchange that follows the sheet's calculated screening, from 7% at short range to 100% at long range. Spin–orbit coupling is only in the values that name it, which are single points with any moment along the normal. Each listed charge's lowest state in the main cell was tested by our DFT code's search for lower electronic states. A charged cell is corrected to a lone defect by our own form of the dielectric-slab correction (after Komsa and others, Phys. Rev. X 4, 031044), with r²SCAN+rVV10's static polarisabilities and the far atoms' potentials. The large cell has 243 sites.", "lab_check_and_known_error": "This kind missed its lab check for levels, sites and ionisation energies, and passed it for the type of doping. The levels were measured by tunnelling in Mo and W dichalcogenides on substrates, while these sheets are free, and are themselves uncertain by 0.1 to 0.35 eV. With spin–orbit shifts added, HSE06's one-electron levels missed 21 measured depths by 0.30 eV on average (14% of the gap, against a mark of 10%), mostly by being shallower, and ordered 87% of clearly different pairs rightly. Its charge transition levels missed 12 by 0.29 eV (15%), the screened hybrid's by 0.27 (14%), and both ordered only 55% rightly. HSE06 had the measured type of doping in 24 of 26 cases, and the site, shape or spin in 10 of 14, some of them measured on thicker crystals, and two hosts' ionisation energies missed by 3% on average. Before doubtful measurements were set aside those were 25 of 29, 10 of 15 and, for three hosts, 6%. No formation energy was checked against a measurement. In r²SCAN+rVV10, and mostly in Mo and W dichalcogenides, a cell about twice as large moved formation energies and levels by 0.02 eV on average (under 1% of the mean energy or gap), though a shallow carrier's can move by 0.2. In that functional VASP repeated 49 formation energies to 0.02 eV on average (0.7% of their mean size), and 99 levels to under 0.01 eV (0.3% of the gap). In 59 cases from across this kind, a search with three times the starts found an HSE06 state that was over 0.1 eV lower (4% of a typical gap) at 10 of 195 charges, by up to 0.85 eV, though at none in a Mo or W dichalcogenide.", "definitions": "A defect counts as named while its guests stay near their sites and no other atom leaves its own by most of a bond. Other defects of the same atoms, such as swaps, weren't searched in full. Charge transition levels are thermodynamic, between the lowest shapes and spins found at each charge, and include the weakly screened energy of charging a sheet in vacuum. Of the band gaps, only the screened hybrid's and G₀W₀'s have that energy too, so a level just beyond another method's edge (a negative depth) can be inside a free sheet's gap. The screened hybrid's depths can be a few tenths of an eV too large, as its gap is mostly wider than G₀W₀'s and lacks spin–orbit coupling. A substrate or a dielectric would narrow the gap, and make donors and acceptors shallower. A carrier spreads over the cell if its mean weight on the outer half of the atoms is over 60% of that on all. A charge that is only such a carrier isn't counted, and a method that doesn't hold a charge has no value for its levels. A defect that is positive at mid-gap acts as a donor, and one that is negative as an acceptor, while a neutral one may still be a deep trap. There two charges are given where a level lies within 0.1 eV, and a neutral defect's spread carrier counts as given up. The screening length is 2π times the in-plane polarisability. One-electron levels are Kohn–Sham eigenvalues above that method's valence band, aligned by the far atoms with no charge correction. They're among the ten bands on either side of the last filled one, less those that spread over the cell. Without spin or spin–orbit coupling each holds two electrons. HSE06's solid reservoirs have r²SCAN+rVV10's cells, which are scaled to its own minimum unless they hold layers, chains or molecules. In a limit that is rich in one of the host's elements, the monolayer sets the other's, and no further compound is considered. A method in which the monolayer is unstable against its elements has no such limits. Heights count from the bent sheet, and nearest atoms are in Å from the defect's middle, with z along the normal. Moments are Hirshfeld's. A small v is a vacancy.", "notes": ["The functionals differ over magnetic metals, and HSE06 suits them least, so formation energies from metallic Cr are less sure, though the levels don't rest on that. In HSE06, r²SCAN+rVV10 and rev-vdW-DF2 that metal has 3.2, 2.4 and 0.7 μB, and a cohesion of 2.8, 3.7 and 4.3 eV an atom.", "Cr_W(+1) has opposed moments in HSE06, which favours them, so it may be a broken-symmetry stand-in for the true spin state. Its largest moment is 2.0 μB there, and 1.1 in r²SCAN+rVV10.", "Cr_W(0) has opposed moments in HSE06, which favours them, so it may be a broken-symmetry stand-in for the true spin state. Its largest moment is 1.8 μB there, and 0.0 in r²SCAN+rVV10.", "Cr_W(-1) has opposed moments in HSE06, which favours them, so it may be a broken-symmetry stand-in for the true spin state. Its largest moment is 1.9 μB there, and 1.4 in r²SCAN+rVV10.", "At the charge +2, HSE06 didn't hold a further hole at the defect.", "In HSE06 the level to the charge -2 lies well inside the conduction band, and isn't listed.", "In the screened hybrid the charge +1 is stable over less than 0.15 eV, which is within the method's error."], "host_values": {"lattice_constants_Å": {"HSE06": [3.159], "r²SCAN+rVV10": [3.17], "rev-vdW-DF2": [3.173]}, "bonds_in_HSE06_Å": {"W–S": [2.4]}, "band_gap_eV": {"HSE06": 2.36, "screened hybrid": 2.93, "r²SCAN+rVV10": 1.97, "rev-vdW-DF2": 1.86, "r²SCAN+rVV10 with spin–orbit coupling": 1.71, "G₀W₀ from r²SCAN, on HSE06's structure": 2.7}, "valence_band_from_the_vacuum_eV": {"HSE06": -6.11, "screened hybrid": -6.43, "r²SCAN+rVV10": -5.95, "rev-vdW-DF2": -5.93, "r²SCAN+rVV10 with spin–orbit coupling": -5.72}, "static_screening_length_in_r²SCAN+rVV10_Å": 37.7, "formation_energy_eV_per_formula_unit": {"HSE06": -2.74, "r²SCAN+rVV10": -2.55, "rev-vdW-DF2": -2.49}}, "formation_energy_when_neutral_eV": {"from bcc Cr and bcc W": {"HSE06": 1.64, "r²SCAN+rVV10": 0.88, "rev-vdW-DF2": 0.56, "r²SCAN+rVV10 in the large cell": 0.89}, "on the two limits": "They are lower bounds, since a guest's own compounds with the host's elements may form first, which can raise them by several eV.", "W-rich, with Cr from bcc Cr": {"HSE06": 1.64, "r²SCAN+rVV10": 0.88, "rev-vdW-DF2": 0.56}, "S-rich, with Cr from bcc Cr": {"HSE06": -1.1, "r²SCAN+rVV10": -1.67, "rev-vdW-DF2": -1.93}}, "charge_with_the_Fermi_level_at_mid_gap": {"HSE06": "0", "screened hybrid": "0", "r²SCAN+rVV10": "0", "rev-vdW-DF2": "0"}, "charges_stable_within_the_gap": {"HSE06": [0, -1], "screened hybrid": [1, 0, -1]}, "charge_transition_levels": [{"transition": "(+1/0)", "from_the_vacuum_eV": {"HSE06": -6.3, "screened hybrid": -6.34, "r²SCAN+rVV10": -6.26}, "above_the_valence_band_eV": {"HSE06": -0.18, "screened hybrid": 0.09, "r²SCAN+rVV10": -0.31}, "below_the_conduction_band_eV": {"HSE06": 2.54, "screened hybrid": 2.84, "r²SCAN+rVV10": 2.29}}, {"transition": "(0/-1)", "from_the_vacuum_eV": {"HSE06": -4.33, "screened hybrid": -4.26, "r²SCAN+rVV10": -4.18, "rev-vdW-DF2": -4.02, "r²SCAN+rVV10 with spin–orbit coupling": -4.18, "r²SCAN+rVV10 in the large cell": -4.17}, "above_the_valence_band_eV": {"HSE06": 1.79, "screened hybrid": 2.17, "r²SCAN+rVV10": 1.77, "rev-vdW-DF2": 1.91, "r²SCAN+rVV10 with spin–orbit coupling": 1.54, "r²SCAN+rVV10 in the large cell": 1.78}, "below_the_conduction_band_eV": {"HSE06": 0.58, "screened hybrid": 0.76, "r²SCAN+rVV10": 0.2, "rev-vdW-DF2": -0.04, "r²SCAN+rVV10 with spin–orbit coupling": 0.17, "r²SCAN+rVV10 in the large cell": 0.19}}], "agreement_of_the_methods": "HSE06, r²SCAN+rVV10 and rev-vdW-DF2 agree on the sign of the formation energy from the elements, and span 1.08 eV, or 66% of the largest. HSE06, screened hybrid, r²SCAN+rVV10 and rev-vdW-DF2 agree on its charge at mid-gap. From the vacuum, the 3 functionals' (+1/0) levels span 0.08 eV, or 3% of HSE06's gap. From the vacuum, the 4 functionals' (0/-1) levels span 0.31 eV, or 13% of HSE06's gap.", "states": [{"charge": 1, "method": "HSE06", "net_spin_μB": 1, "structure": "One Cr lies on a site of W, with 6 S at 2.32 (×2) and 2.36 (×4) Å and 6 W at 3.14 (×2), 3.18 (×2) and 3.22 (×2) Å.", "largest_moments_μB": ["Cr 2.04", "W -0.19", "W -0.19", "W -0.16", "W -0.16", "S -0.08", "S -0.08"], "Bader_charges_e": ["Cr +1.22"], "one_electron_levels_in_the_gap_eV": {"HSE06": ["1.35: up, empty, 49% on W, 35% on S, 16% on Cr", "1.61: up, empty, 44% on W, 35% on S, 21% on Cr", "1.66: up, empty, 50% on W, 34% on S, 16% on Cr", "0.39: down, empty, 54% on W, 36% on S, 10% on Cr"]}, "charge_correction_eV": 0.76, "nearest_atoms": ["Cr 0.00 0.00 0.00", "S 1.52 -0.88 1.52", "S 1.52 -0.88 -1.52", "S -0.03 1.82 1.50", "S -1.59 -0.88 1.51", "S -0.03 1.82 -1.51", "S -1.59 -0.88 -1.51", "W 1.55 -2.73 0.00", "W 3.14 0.02 0.00", "W 1.56 2.77 0.00", "W -1.62 -2.73 0.00", "W -1.59 2.80 0.00", "W -3.22 -0.02 0.00"]}, {"charge": 0, "method": "HSE06", "net_spin_μB": 0, "structure": "One Cr lies on a site of W, with 6 S at 2.34 Å and 6 W at 3.16 Å.", "largest_moments_μB": ["Cr 1.82", "W -0.18", "W -0.18", "W -0.18", "W -0.18", "W -0.18", "W -0.18"], "Bader_charges_e": ["Cr +1.21"], "one_electron_levels_in_the_gap_eV": {"HSE06": ["1.75: up, empty, 57% on W, 32% on S, 12% on Cr", "1.85 (×2): up, empty, 41% on W, 37% on S, 22% on Cr", "0.04: down, filled, 51% on W, 40% on S, 8% on Cr"], "r²SCAN+rVV10 with spin–orbit coupling": ["1.42 (×2): empty", "1.59 (×2): empty", "1.67 (×2): empty"]}, "nearest_atoms": ["Cr 0.00 0.00 0.00", "S 0.00 1.78 1.52", "S -1.54 -0.89 1.52", "S -1.54 -0.89 -1.52", "S 0.00 1.78 -1.52", "S 1.54 -0.89 -1.52", "S 1.54 -0.89 1.52", "W 1.58 2.74 0.00", "W -1.59 -2.74 0.00", "W -1.58 2.74 0.00", "W -3.16 -0.01 0.00", "W 1.59 -2.74 0.00", "W 3.16 -0.01 0.00"]}, {"charge": -1, "method": "HSE06", "net_spin_μB": 1, "structure": "One Cr lies 0.14 Å sideways from a site of W, with 6 S at 2.31 (×2) and 2.35 (×4) Å and 6 W at 3.07 (×2), 3.15 (×2) and 3.31 (×2) Å.", "largest_moments_μB": ["Cr 1.93", "W -0.16", "W -0.16", "W -0.14", "W -0.14", "S -0.06", "S -0.06"], "Bader_charges_e": ["Cr +1.24"], "one_electron_levels_in_the_gap_eV": {"HSE06": ["1.03: up, filled, 52% on W, 36% on S, 12% on Cr", "1.99: up, empty, 52% on W, 32% on S, 16% on Cr", "2.32: up, empty, 39% on W, 37% on S, 24% on Cr", "0.15 (×2): down, filled, 60% on W, 32% on S, 7% on Cr", "0.46: down, filled, 56% on W, 35% on S, 8% on Cr"], "r²SCAN+rVV10 with spin–orbit coupling": ["0.04: filled", "0.28: filled", "1.00: filled", "1.48: empty"]}, "charge_correction_eV": 0.79, "nearest_atoms": ["Cr 0.00 0.00 0.00", "S 0.14 1.81 -1.50", "S 1.63 -0.78 -1.50", "S 0.14 1.81 1.50", "S 1.63 -0.78 1.50", "S -1.49 -0.86 1.54", "S -1.49 -0.86 -1.54", "W -3.07 0.04 0.00", "W -1.50 -2.68 0.00", "W -1.44 2.80 0.00", "W 1.70 -2.65 0.00", "W 3.31 0.12 0.00", "W 1.76 2.81 0.00"]}], "run_times": ["r²SCAN+rVV10 single point in our DFT code (48 atoms): 13 s on 4 vCPUs (AMD EPYC).", "r²SCAN+rVV10 rough relaxations of the search, up to eight in turn, in our DFT code, 17 runs (48 atoms): 38 to 1,104 s each on 4 vCPUs (AMD EPYC, Intel Xeon).", "relaxations with a learned potential, and not DFT (48 atoms): 4 s on one shared H100.", "relaxations with the learned potential PET-MAD, and not DFT (48 atoms): 381 s on 16 vCPUs (AMD EPYC).", "r²SCAN+rVV10 single point in our DFT code, 6 runs (108 atoms): 21 to 67 s each on 16 vCPUs (AMD EPYC).", "r²SCAN+rVV10 relaxation in our DFT code, 7 runs (108 atoms): 27 to 195 s each on 16 vCPUs (AMD EPYC, Intel Xeon).", "HSE06 single point in our DFT code (108 atoms): 15 s on one H200.", "HSE06 relaxation in our DFT code, 5 runs (108 atoms): 11 to 33 s each on one H200.", "HSE06 relaxation in our DFT code (108 atoms): 149 s on 16 vCPUs (Intel Xeon).", "HSE06 relaxation in our DFT code, 3 runs (108 atoms): 13 to 37 s each on one H100.", "HSE06 search for a lower electronic state in our DFT code, 3 runs (108 atoms): 37 to 45 s each on one H200.", "r²SCAN+rVV10 search for a lower electronic state in our DFT code, 4 runs (108 atoms): 123 to 202 s each on 16 vCPUs (AMD EPYC).", "screened hybrid single point in our DFT code (108 atoms): 20 s on one H200.", "screened hybrid single point with a search for a lower electronic state in our DFT code, 4 runs (108 atoms): 73 to 81 s each on one H200.", "rev-vdW-DF2 single point in our DFT code (108 atoms): 19 s on 16 vCPUs (AMD EPYC).", "rev-vdW-DF2 relaxation with a search for a lower electronic state in our DFT code, 4 runs (108 atoms): 37 to 113 s each on 16 vCPUs (AMD EPYC).", "r²SCAN+rVV10 spin–orbit single point in our DFT code (108 atoms): 9 s on one H200.", "r²SCAN+rVV10 spin–orbit single point with a search for a lower electronic state in our DFT code, 4 runs (108 atoms): 17 to 38 s each on one H200.", "r²SCAN+rVV10 single point in our DFT code (243 atoms): 12 s on one H100.", "r²SCAN+rVV10 relaxation in our DFT code, 4 runs (243 atoms): 14 to 32 s each on one H200.", "HSE06 search for a lower electronic state in our DFT code (108 atoms): 53 s on one H100."]}